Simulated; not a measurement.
{"material": "hydrogenated amorphous silicon, with 10% H", "defect": "holes trapped by the film itself", "method": "These results are calculated by density functional theory, in the hybrid HSE06 unless a key names another functional. The film is modelled by 6 periodic cells, with no surface, which were chosen from 20 for a low energy, a wide gap and few dangling bonds. First learned NEP potentials quenched them from the melt at about 20 K/ps and a chosen density, with springs against gas molecules, and the learned PET-MAD-S 1.6 annealed those. r²SCAN then aged each by keeping whichever of over 100 local disturbances lowered it, and r²SCAN+rVV10 relaxed it to zero stress. Plain r²SCAN then relaxed its atoms once more. Each site is one cell, with the deepest trap that was found in it at each charge. A plane-wave PAW code relaxed each charge at fixed volume and spin, first in r²SCAN (500 eV) from distorted starts and from the neighbouring charges' structures, and then in HSE06 (450 eV) from the best of those, at Γ. Spin–orbit coupling and zero-point motion are left out. Charged cells have Kumagai and Oba's correction, and vertical levels that of Gake et al., both in our own code, with the film's dielectric constants from perturbation theory in r²SCAN, at Γ in one to three of its cells.", "known_error": "The cell's size and the search weren't tested for this film. In oxides and nitrides each moved a site's level in HSE06 by about 0.2 eV. Three of its six cells have a three-fold Si of their own, and HSE06 gaps about 0.35 eV narrower. A state with no unpaired electron may hold its pair away from any added defect.", "check_against_measurements": "Only one quantity was checked in this film. In HSE06, the U of the dangling bond that an H vacancy leaves was 0.15 eV, with a standard deviation of 0.24 over four sites, against about 0.3 from spin resonance.", "definitions": "A level is the Fermi level at which two relaxed charges are equal in energy, whatever barrier lies between them. A vertical level keeps the atoms of its first charge, and has no attraction between electron and hole. Each method's edges are its own highest filled and lowest empty levels of the same cell with nothing added. They can be tail states, and they and the film's own traps can lie on the miscoordinated atoms that a fast quench leaves. U is the level at which a charge gains an electron less that at which it loses one. A carrier counts as spread if under about half of it lies in a sphere of 15 atoms' volume. So small a cell can't hold a shallow, hydrogen-like state. A state with no unpaired electron is spin-restricted. Each method has its own state of each charge, which is the lowest that it found, except that one with a spread carrier has to be 0.7 eV lower to count. Charges that weren't tried can be lower, as the film itself can trap further carriers. A bond is any contact within 0.45 Å of the covalent radii's sum that no third atom bridges at over 80°. An atom's spin or share is that in its Voronoi cell.", "charges_tried": ["+1", "0"], "charges_left_out_as_too_large_for_the_cell": ["+2"], "site": "2 of 6", "the_host_cells_atoms_by_number_of_bonds_in_r2scan": {"H": {"1": 12}, "Si": {"4": 108}}, "structure_before_relaxing_made_from_the_r2scan_host": {"lattice_angstrom": [[13.572, 0.28, -0.126], [0.276, 13.263, -0.03], [-0.128, -0.032, 12.949]], "positions_angstrom": {"H1": [11.64, 12.25, 12.1], "H2": [11.4, 9.53, 2.4], "H3": [11.88, 3.35, 0.7], "H4": [11.34, 1.05, 0.19], "H5": [12.32, 9.52, 11.03], "H6": [9.45, 11.21, 11.63], "H7": [9.64, 12.77, -0.16], "H8": [11.96, 5.13, 12.61], "H9": [11.88, 5.89, 1.84], "H10": [1.2, 8.17, 11.28], "H11": [12.5, 7.93, 0.6], "H12": [12.25, 10.14, 0.12], "Si13": [7.62, 10.77, 1.34], "Si14": [1.18, 11.09, 5.65], "Si15": [9.28, 8.38, 11.72], "Si16": [6.06, 0.28, 12.4], "Si17": [3.31, 11.58, 9.46], "Si18": [6.36, 5.59, 10.45], "Si19": [-0.84, 11.26, 0.15], "Si20": [13.42, 12.73, 8.84], "Si21": [6.17, 3.42, 11.25], "Si22": [3.55, 8.13, 6.7], "Si23": [13.53, 3.16, 8.99], "Si24": [9.01, 2.97, 12.09], "Si25": [6.84, 10.78, 7.41], "Si26": [6.54, 0.76, 3.61], "Si27": [8.73, 8.7, 1.03], "Si28": [9.57, 3.83, 8.27], "Si29": [9.57, 8.93, 4.97], "Si30": [1.11, 10.61, 9.73], "Si31": [0.94, 10.8, 3.3], "Si32": [2.59, 0.47, 2.51], "Si33": [8.69, 7.71, 8.59], "Si34": [12.78, 12.33, 2.23], "Si35": [8.77, 12.8, 4.57], "Si36": [2.52, 4.09, 4.87], "Si37": [8.63, 11.31, 8.87], "Si38": [6.36, 6.62, 4.83], "Si39": [12.58, 2.44, 3.77], "Si40": [5.58, 7.16, 6.92], "Si41": [10.54, 12.89, 2.93], "Si42": [12.79, 7.16, 9.1], "Si43": [6.57, 8.65, 8.38], "Si44": [13.65, 0.07, 6.66], "Si45": [4.31, 14.51, -0.78], "Si46": [2.93, 11.34, 2.13], "Si47": [1.36, 1.55, 7.8], "Si48": [3.37, 2.33, 1.29], "Si49": [3.93, 3.93, 2.96], "Si50": [4.79, 5.73, 8.62], "Si51": [7.15, 1.16, 1.39], "Si52": [0.27, 4.97, 10.11], "Si53": [11.57, 2.64, 7.9], "Si54": [11.29, 0.86, 9.53], "Si55": [9.61, 1.22, 5.88], "Si56": [8.52, 6.52, 10.56], "Si57": [3.95, 2.96, 10.58], "Si58": [1.79, 0.21, 11.96], "Si59": [7.94, 10.65, 5.25], "Si60": [1.12, 11.29, 12.0], "Si61": [3.04, 2.6, 6.68], "Si62": [0.58, 7.5, 5.02], "Si63": [8.64, 6.7, 5.14], "Si64": [10.78, 2.36, 0.62], "Si65": [8.31, 10.46, 11.02], "Si66": [4.95, 8.57, 10.24], "Si67": [6.84, 7.26, 1.14], "Si68": [1.13, 8.51, 3.02], "Si69": [12.56, 6.13, 4.92], "Si70": [6.18, 2.18, 7.05], "Si71": [3.12, 5.78, 1.89], "Si72": [11.35, 9.01, 6.56], "Si73": [6.82, 2.75, 4.8], "Si74": [3.17, 7.6, 8.94], "Si75": [11.63, 6.71, 7.04], "Si76": [5.97, 4.59, 3.74], "Si77": [9.41, 5.96, 7.2], "Si78": [11.95, 1.46, 5.87], "Si79": [4.61, 11.76, 7.46], "Si80": [10.42, 1.97, 2.85], "Si81": [7.43, 5.11, 1.99], "Si82": [4.44, 11.06, 3.89], "Si83": [9.11, 3.03, 4.43], "Si84": [11.32, 8.63, 10.38], "Si85": [11.99, 4.53, 11.24], "Si86": [3.45, 10.38, 5.92], "Si87": [1.82, 7.99, 12.63], "Si88": [9.03, 12.71, 1.19], "Si89": [9.78, 4.56, 10.51], "Si90": [4.43, 0.68, 6.43], "Si91": [3.36, 7.62, 3.25], "Si92": [2.68, 6.52, 5.24], "Si93": [4.61, 13.36, 4.14], "Si94": [9.27, 5.19, 3.49], "Si95": [0.23, 1.53, 13.04], "Si96": [5.71, 8.06, 3.08], "Si97": [0.89, 8.46, 8.77], "Si98": [1.66, 0.22, 9.67], "Si99": [8.94, 0.3, 9.42], "Si100": [6.44, 11.22, 12.24], "Si101": [1.53, 3.51, 0.36], "Si102": [0.19, 0.78, 2.39], "Si103": [4.39, 10.55, 11.32], "Si104": [13.7, 9.46, 6.46], "Si105": [7.59, 1.45, 11.01], "Si106": [8.4, 1.84, 7.76], "Si107": [6.53, 10.23, 3.4], "Si108": [0.3, 7.33, 1.18], "Si109": [12.53, 2.25, 10.98], "Si110": [11.16, 6.38, 3.04], "Si111": [4.51, 3.43, 8.28], "Si112": [5.44, 7.02, 12.03], "Si113": [7.29, 3.37, 0.48], "Si114": [3.33, 6.24, 12.59], "Si115": [2.27, 4.52, 11.38], "Si116": [10.32, 8.57, 2.77], "Si117": [0.86, 5.15, 1.89], "Si118": [2.79, 10.1, 13.03], "Si119": [0.27, 4.17, 4.03], "Si120": [10.22, 9.56, 8.53]}}, "gap_in_hse06_ev": 1.76, "gap_in_r2scan_ev": 1.37, "levels": [{"charges": "+1/0", "above_valence_edge_in_hse06_ev": 0.07, "below_conduction_edge_in_hse06_ev": 1.69, "above_valence_edge_in_r2scan_ev": -0.04}], "vertical_levels": [{"from_charge": "+1", "to_charge": "0", "above_valence_edge_in_hse06_ev": 0.24, "below_conduction_edge_in_hse06_ev": 1.53}], "states_in_hse06": [{"charge": "+1", "unpaired_electrons": 1, "carriers": "bound", "lowest_of_the_charges_tried_at_fermi_levels": "below 0.07 eV", "correction_included_in_hse06_ev": 0.11, "atoms_with_most_spin": [{"atom": "Si17", "spin": 0.22, "bonds": "Si at 2.39, Si at 2.41, Si at 2.45, Si at 2.46 Å"}], "other_minima": [{"uncorrected_energy_over_this_in_hse06_ev": 0.05, "unpaired_electrons": 1}], "unpaired_electrons_tried_in_either_method": [1], "starts": {"HSE06": 6, "r²SCAN": 6}, "largest_force_ev_per_angstrom": 0.008, "relaxed_positions_of_atoms_that_moved_over_0.15_angstrom": {"H12": [12.43, 10.07, 0.17], "Si98": [1.5, 0.27, 9.7]}}, {"charge": "0", "unpaired_electrons": 0, "lowest_of_the_charges_tried_at_fermi_levels": "above 0.07 eV", "unpaired_electrons_tried_in_either_method": [0], "starts": {"HSE06": 1, "r²SCAN": 1}, "largest_force_ev_per_angstrom": 0.008, "relaxed_positions_of_atoms_that_moved_over_0.15_angstrom": {"H12": [12.45, 10.08, 0.16]}}], "converged_relaxations_on_16_vcpus": {"HSE06": {"count": 7, "median_seconds": 133, "longest_seconds": 152}, "r²SCAN": {"count": 7, "median_seconds": 35, "longest_seconds": 48}}}